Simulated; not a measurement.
{"material": "amorphous Si₉₄B₆ oxynitride with 82% N", "family": "silicate glasses and oxynitrides", "design": {"base": "Si", "second": "B", "second_percent": 6, "third": null, "third_percent": 0, "fourth": null, "fourth_percent": 0, "nitrogen": 82}, "nominal_atomic_percent": {"B": 2.5, "N": 47.79, "O": 10.49, "Si": 39.21}, "method": "One cell of this glass, which learned potentials quenched from the melt and DFT then relaxed. One cell's values scatter about the glass's. Springs kept the hot anions from pairing. So fast a quench leaves more disorder than a real glass has, and the composition may really crystallise or unmix. VASP then calculated the cells in r²SCAN+rVV10 at one k-point, without spin. A cell counts as relaxed if no force is over 0.15 eV/Å. A learned potential proposes how the ions follow a strain or a field, and directions in which it slides are pinned. That can leave one cell's modulus a fifth too high. The moduli are Voigt's averages, an upper bound. Neighbours are counted within 1.32 times the cation's usual distance to its three nearest anions, and their means are over the cations. The mean bond length averages each kind of bond's median. The formation energy is from the elements' crystals and molecules, whose runs had their own cutoff and k-meshes, with no correction. The electrons' responses are plain r²SCAN's. The spectrum is of independent electrons on a finer mesh, with the empty bands raised by HSE06's shift. Tauc's line is fitted where α is 30,000 to 200,000 per cm, and no gap is given where it ends well below the cells' lowest transitions. The index is at 633 nm, from ε∞ in a finite field, with that spectrum's dispersion.", "check_against_measurements": {"summary": "Against measurements on dense films and bulk glasses of oxides and oxynitrides, this method's mean error, and its root-mean-square error in a change, were: density 1% low and 5% (45 cases); Young's modulus 18% low and 21% (29 cases); index 1% high and 3% (34 cases); dielectric constant κ 3% low and 37% (76 cases); Tauc gap 13% low and 23% (31 cases, and 1 with no value). Over amorphous materials of all sorts, they were 1% high and 2% for 50 bond lengths, and 1% high and 13% for 53 coordination numbers. No formation energy or thermal conductivity was compared.", "properties": {"density": {"bar": "met", "least_change_taken_as_resolved": "12%"}, "Young's modulus": {"bar": "missed, with an error in a change of 21% (23% among films), against a bar of 11% and 64% for predicting no change", "least_change_taken_as_resolved": "26%"}, "refractive index": {"bar": "missed, with an error in a change of 4.1% among films, against a bar of 3.5% and 19% for predicting no change", "least_change_taken_as_resolved": "7%"}, "dielectric constant κ": {"bar": "missed, with an error in a change of 37% (45% among films), against a bar of 15% and 90% for predicting no change", "least_change_taken_as_resolved": "45%"}, "Tauc gap": {"bar": "missed, with an error in a change of 23%, against a bar of 9% and 39% for predicting no change", "least_change_taken_as_resolved": "26%"}, "mean bond length": {"bar": "missed, with an error in a change of 2.7% among films, against a bar of 2% and 22% for predicting no change", "least_change_taken_as_resolved": "4%"}, "mean coordination number": {"bar": "missed, with an error in a change of 13% (15% among films), against a bar of 10% and 69% for predicting no change", "least_change_taken_as_resolved": "17%"}}}, "atoms_in_the_cell": {"B": 3, "N": 47, "O": 10, "Si": 38}, "density_g_per_cm3": 2.877, "youngs_modulus_gpa": 211.4, "mean_coordination": 3.951, "mean_bond_length_angstrom": 1.708, "formation_energy_ev_per_atom": -1.301, "bulk_modulus_gpa": 131.542, "shear_modulus_gpa": 85.785, "failures": [], "structure_from_the_learned_potential": {"cubic_cell_side_angstrom": 10.352, "positions_angstrom": {"B": [[1.251, 5.157, 4.007], [8.52, 7.015, 1.455], [3.231, 0.536, 5.862]], "N": [[9.047, 8.918, 8.544], [0.146, 5.29, 6.694], [7.042, 3.871, 10.104], [3.691, 2.955, 8.112], [2.09, 0.854, 9.261], [6.437, 6.556, 3.752], [0.438, 7.175, 10.133], [9.387, 7.903, 2.245], [4.635, 0.443, 2.974], [5.686, 9.232, 4.844], [9.63, 0.948, 8.428], [3.088, 3.071, 2.477], [6.129, 1.63, 8.77], [6.928, 1.538, 4.067], [2.444, 5.966, 3.761], [10.319, 10.019, 5.874], [5.368, 9.62, 0.506], [1.467, 3.94, 4.713], [7.691, 0.205, 0.246], [8.265, 3.591, 7.649], [0.919, 2.878, 7.484], [8.639, 5.593, 1.419], [0.131, 9.791, 0.41], [3.946, 8.199, 2.822], [8.6, 5.944, 8.876], [2.017, 3.55, 10.116], [1.378, 9.09, 7.573], [0.446, 1.814, 1.074], [4.469, 4.454, 0.253], [0.83, 1.633, 3.871], [5.522, 4.594, 7.88], [3.798, 0.245, 7.292], [10.179, 5.622, 3.885], [5.319, 2.008, 0.962], [5.713, 2.451, 6.425], [3.042, 4.813, 6.462], [8.972, 3.069, 2.621], [2.776, 9.598, 5.168], [2.866, 0.348, 1.382], [6.241, 4.01, 2.508], [8.909, 1.887, 5.874], [2.651, 6.119, 1.072], [3.189, 1.833, 5.325], [7.873, 7.73, 0.343], [7.039, 9.23, 2.677], [7.384, 3.94, 4.725], [9.296, 0.329, 3.305]], "O": [[0.694, 7.571, 5.354], [3.034, 5.896, 8.859], [2.887, 8.475, 9.562], [4.84, 4.72, 4.931], [1.562, 8.243, 2.138], [8.445, 6.325, 6.16], [9.651, 3.807, 9.999], [4.015, 7.259, 5.425], [0.672, 4.395, 1.827], [8.326, 8.451, 4.637]], "Si": [[6.703, 3.373, 8.463], [7.392, 2.976, 3.253], [10.142, 9.834, 7.567], [2.258, 2.556, 4.099], [2.137, 2.48, 8.694], [4.124, 9.596, 1.8], [1.446, 0.559, 0.48], [2.66, 9.771, 8.446], [9.932, 0.91, 4.848], [6.097, 0.131, 3.69], [6.979, 9.102, 0.91], [2.674, 7.087, 2.461], [1.342, 8.98, 5.85], [9.138, 7.46, 9.397], [9.116, 10.279, 9.716], [2.238, 6.926, 9.884], [1.404, 4.183, 6.426], [9.546, 2.356, 7.438], [0.309, 8.263, 1.14], [4.834, 1.573, 7.662], [7.244, 2.447, 5.56], [3.502, 5.774, 5.116], [4.074, 8.653, 4.547], [9.939, 6.358, 5.424], [0.545, 3.392, 0.531], [8.733, 9.133, 3.199], [5.806, 3.665, 0.905], [9.583, 4.719, 2.586], [6.774, 8.044, 4.202], [10.06, 1.684, 2.579], [8.888, 5.23, 7.354], [2.965, 4.336, 1.077], [6.248, 4.977, 3.977], [3.939, 1.648, 1.967], [6.082, 0.85, 10.317], [4.148, 4.651, 8.928], [4.521, 3.808, 6.547], [8.413, 4.842, 10.205]]}}, "structure_relaxed_by_dft": {"cubic_cell_side_angstrom": 10.344, "positions_angstrom": {"B": [[1.25, 5.158, 3.995], [8.508, 7.004, 1.461], [3.24, 0.561, 5.864]], "N": [[9.05, 8.91, 8.541], [0.137, 5.293, 6.682], [7.029, 3.861, 10.078], [3.694, 2.938, 8.106], [2.093, 0.852, 9.254], [6.417, 6.557, 3.742], [0.441, 7.171, 10.124], [9.381, 7.893, 2.242], [4.64, 0.438, 2.968], [5.682, 9.225, 4.851], [9.621, 0.948, 8.421], [3.093, 3.079, 2.471], [6.135, 1.619, 8.775], [6.926, 1.534, 4.066], [2.445, 5.959, 3.764], [10.32, 10.019, 5.874], [5.369, 9.615, 0.512], [1.443, 3.94, 4.702], [7.693, 0.21, 0.26], [8.26, 3.588, 7.631], [0.919, 2.871, 7.471], [8.619, 5.584, 1.418], [0.135, 9.784, 0.414], [3.947, 8.19, 2.83], [8.596, 5.932, 8.867], [2.013, 3.54, 10.101], [1.386, 9.081, 7.57], [0.45, 1.812, 1.077], [4.461, 4.451, 0.222], [0.846, 1.624, 3.87], [5.508, 4.581, 7.838], [3.797, 0.242, 7.294], [10.169, 5.628, 3.877], [5.318, 2.013, 0.966], [5.727, 2.432, 6.441], [3.03, 4.802, 6.464], [8.958, 3.061, 2.617], [2.775, 9.623, 5.158], [2.864, 0.352, 1.39], [6.228, 4.02, 2.497], [8.906, 1.885, 5.868], [2.651, 6.108, 1.074], [3.226, 1.877, 5.34], [7.876, 7.729, 0.346], [7.031, 9.216, 2.681], [7.363, 3.935, 4.719], [9.297, 0.321, 3.304]], "O": [[0.695, 7.573, 5.354], [3.012, 5.895, 8.844], [2.889, 8.472, 9.575], [4.827, 4.713, 4.927], [1.569, 8.231, 2.131], [8.423, 6.329, 6.156], [9.637, 3.791, 9.988], [3.991, 7.264, 5.443], [0.665, 4.39, 1.819], [8.324, 8.438, 4.642]], "Si": [[6.687, 3.366, 8.432], [7.374, 2.975, 3.245], [10.139, 9.826, 7.565], [2.262, 2.567, 4.097], [2.135, 2.479, 8.686], [4.121, 9.584, 1.801], [1.448, 0.556, 0.481], [2.663, 9.758, 8.446], [9.928, 0.909, 4.845], [6.097, 0.131, 3.693], [6.976, 9.093, 0.908], [2.68, 7.076, 2.464], [1.349, 8.981, 5.849], [9.126, 7.448, 9.387], [9.117, 10.272, 9.716], [2.227, 6.919, 9.881], [1.39, 4.182, 6.414], [9.544, 2.354, 7.431], [0.311, 8.257, 1.143], [4.844, 1.554, 7.673], [7.249, 2.447, 5.566], [3.493, 5.773, 5.129], [4.069, 8.655, 4.555], [9.919, 6.366, 5.41], [0.542, 3.385, 0.527], [8.729, 9.12, 3.194], [5.795, 3.672, 0.889], [9.567, 4.714, 2.583], [6.767, 8.039, 4.209], [10.057, 1.686, 2.581], [8.876, 5.227, 7.344], [2.964, 4.332, 1.059], [6.235, 4.976, 3.974], [3.942, 1.649, 1.969], [6.087, 0.853, 10.322], [4.144, 4.659, 8.891], [4.485, 3.76, 6.515], [8.398, 4.83, 10.197]]}}, "run_times": ["melt and quench on the learned potential PET-MAD-S 1.6, 6 runs (96 to 103 atoms): 3,073 to 3,373 s each on 4 vCPUs (Intel Xeon).", "r²SCAN+rVV10 relaxation in VASP, 6 runs (96 to 103 atoms): 195 to 300 s each on 16 vCPUs (AMD EPYC, Intel Xeon).", "r²SCAN response to a field in VASP, 4 runs (96 to 103 atoms): 607 to 1,032 s each on 16 vCPUs (AMD EPYC).", "r²SCAN+rVV10 force constants in VASP, 4 runs (96 to 103 atoms): 347 to 510 s each on 16 vCPUs (AMD EPYC, Intel Xeon).", "r²SCAN+rVV10 elastic constants in VASP, 6 runs (96 to 103 atoms): 459 to 872 s each on 16 vCPUs (AMD EPYC, Intel Xeon).", "HSE06 levels in VASP, 4 runs (96 to 103 atoms): 91 to 118 s each on 16 vCPUs (AMD EPYC, Intel Xeon).", "r²SCAN optical spectrum in VASP, 4 runs (96 to 103 atoms): 324 to 486 s each on 16 vCPUs (AMD EPYC, Intel Xeon)."]}